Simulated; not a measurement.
{"formula": "NbPt6Cu5", "space_group": "Cmmm", "property": "optical response and colour of a metal", "method": {"name": "r²SCAN", "program": "dft", "known_error": "In our tests on 21 metals, its reflectance near 633 nm missed the measured one by 4 percentage points in the median, but by 19 to 28 in copper, TiN and AuAl₂, and in an earlier test by 38 in VN."}, "notes": ["The spectrum is that of independent particles, without local fields or spin–orbit coupling. The free electrons' damping isn't calculated, but taken as 0.1 eV. The transitions between bands are smeared by 0.1 eV, and their lifetimes, which would smooth peaks and dips, are left out.", "A reflectance is a flat surface's at normal incidence, and the colour is that of its mirror reflection in daylight. They and ε are means over polarisations. The film is free-standing and has that mean ε, and the sunlight is AM1.5G. The sphere is far smaller than the wavelength, and a value for a range is a mean over photon energy.", "r²SCAN puts the filled d bands of Cu too high, so any transitions from them begin too low, in a true metal by some tenths of an eV.", "The lowest plasmon is taken as the first energy at which ε₁ rises through zero with an ε₂ under 2, or under 5 if that zero is sharp."], "structure": {"cell": {"a": 3.925, "b": 11.747, "c": 7.266}, "sites": [["Nb", "2a", 0, 0, 0], ["Pt", "4l", 0, 0.5, 0.2481], ["Pt", "8n", 0, 0.1673, 0.2538], ["Cu", "2d", 0, 0, 0.5], ["Cu", "4i", 0, 0.3294, 0], ["Cu", "4j", 0, 0.3368, 0.5]], "relaxed_in": "r²SCAN", "starting_structure": "a calculated one from the Alexandria database"}, "values": {"unscreened_plasma_energy_of_free_electrons_eV": 4.71, "least_unscreened_plasma_energy_over_polarisations_eV": 4.51, "polarisation_of_plasmon_and_onset": "none, as they are those of the mean ε", "lowest_plasmon_eV": null, "interband_onset_eV": null, "reflectance_percent": {"450 nm": 60, "550 nm": 62, "633 nm": 61, "650 nm": 61}, "permittivity_at_633_nm": {"ε1": -1.8, "ε2": 30}, "interband_ε2": {"0.5 eV": 77, "0.75 eV": 48, "1 eV": 42, "1.25 eV": 38, "1.5 eV": 36, "2 eV": 29, "3 eV": 18, "5 eV": 6.5}, "plasmonic_quality_−ε1/ε2_at_633_nm": 0.06, "colour_CIELAB": {"L*": 83, "a*": -2, "b*": 2, "C*": 2}, "sunlight_absorbed_by_an_opaque_piece_percent": 35, "daylight_through_a_10_nm_film_percent": 15, "width_of_hyperbolic_range_eV": 0.0, "absorption_of_a_small_sphere_in_water_um2_per_um3": {"400 to 700 nm": 11, "700 to 1350 nm": 3.9}, "mean_interband_ε2_from_800_to_2500_nm": 45}, "ground_state": {"method": "r²SCAN", "program": "dft", "energy_above_hull_meV_per_atom": 5, "magnetic_order": "none"}, "notes_on_the_results": {"notes": ["The free electrons' plasma energy is 4.71 eV (5.0 along a, 4.5 along b and 4.7 along c). The mean ε₁ first rises through zero at 9.86 eV, but with an ε₂ of 3.3 that is too damped to count as a plasmon. With such a loss a zero counts only if its width is under a fifth of its energy, and this one's width is more than that energy. The mean ε has no plasmon up to 24 eV.", "The mean ε₂ of the transitions between bands is already over 1 at 0.3 eV, the lowest energy that is looked at, so no onset is given.", "At 633 nm, by axis, ε is −3.1 + 33i along a, −4.9 + 27i along b and 2.5 + 29i along c. Depending on the polarisation, it reflects 63% along a, 62% along b and 58% along c, a contrast of 5 points.", "The absorption of a small sphere of it in water has no strong, clear peak between 0.5 and 5 eV, but rises to 80 μm² per μm³ by 5 eV. The sphere's plasmon needs ε₁ near −3.5 and a small ε₂.", "From 1.76 eV to 2.07 eV, ε₁ is negative for one polarisation and positive for another, and that is the widest of several such stretches. But to count as hyperbolic it has to be larger in size than ε₂ in both, and no such range is 0.05 eV wide. Within that stretch it comes nearest at 1.92 eV, where ε is −1.9 + 33i along a, −5.8 + 27i along b and 2.5 + 28i along c."]}, "run_times": {"this_property": ["r²SCAN single point with independent-particle optics (12 atoms, 400 k-points, 198 bands, k·p interpolation between the k-points): 3.8 min on 4 vCPUs (AMD EPYC)."]}}